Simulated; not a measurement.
{"formula": "CdCr2Se4", "space_group": "Fd-3m", "property": "sound speeds, the Debye temperature, and rough estimates of the thermal conductivity", "method": {"name": "Christoffel's equation for sound, starting from the crystal as relaxed in rVV10", "program": "VASP 6.6.1", "run_in": "rVV10", "by_quantity": ["Debye temperature, longitudinal speed of sound, transverse speed of sound: rVV10, from the elastic constants"], "in_general": "The elastic constants, from strained cells in the ground state's own method, give the speeds and the Debye temperature. Cahill's model gives the conductivity of a glass, and Slack's formula a rough one for the crystal, with no scattering calculated and the anharmonicity guessed from Poisson's ratio. In our test on 51 measured crystals, with r²SCAN's elastic constants, Slack's was typically off by a factor of 2.6, either way. The ground state's own program gives the stresses. Our own scripts fit the elastic constants to them, and apply the published formulas."}, "structure": {"origin_choice": 2, "cell": {"a": 10.926}, "sites": [["Cd", "8a", 0.125, 0.125, 0.125], ["Cr", "16d", 0.5, 0.5, 0.5], ["Se", "32e", 0.265, 0.265, 0.265]], "relaxed_in": "rVV10", "starting_structure": "a measured one from the Crystallography Open Database"}, "values": {"longitudinal_sound_speed_of_a_polycrystal_in_km/s": 4.27, "shear_sound_speed_of_a_polycrystal_in_km/s": 2.09, "Debye_mean_of_the_sound_speeds_in_km/s": 2.33, "highest_sound_speed_in_any_direction_in_km/s": 4.5, "lowest_sound_speed_in_any_direction_in_km/s": 1.68, "acoustic_impedance_of_a_polycrystal_in_MRayl": 23.2, "Debye_temperature_from_the_elastic_constants_in_K": 243, "least_lattice_thermal_conductivity_at_300_K_by_Cahill's_model_in_W/(m_K)": 0.55, "lattice_thermal_conductivity_at_300_K_by_Slack's_formula_in_W/(m_K)": 1.3}, "notes_on_the_results": {"notes": ["Sound, from the elastic constants by VASP's rVV10: in a polycrystal 4.27 km/s lengthwise and 2.09 in shear, from a bulk modulus of 67.2 GPa, a shear modulus of 23.8 GPa and a density of 5.42 g/cm³. Its acoustic impedance is 23.2 MRayl.", "The three waves' speeds in km/s are 4.02, 2.42 and 2.42 along a. Over all directions they range from 1.68 to 4.50.", "Debye temperature: 243 K, from a mean speed of 2.33 km/s, which is over the single crystal's directions and weights the slowest waves most.", "Cahill's model gives 0.55 W/(m K) at 300 K for the conductivity that its lattice would have as a glass, which is roughly the least that it could have.", "Slack's formula gives 1.3 W/(m K) at 300 K, for 14 atoms in the primitive cell and a Grüneisen parameter of 2.06, which is only guessed from Poisson's ratio, 0.34. No scattering of phonons was calculated."]}, "run_times": {"this_calculation": ["The learned potential PET-OMat, finite-difference Hessian to precondition DFT's relaxation, 3 runs (14 atoms): 9 to 10 s each on 4 vCPUs (AMD EPYC), summing to 29 s.", "VASP, rVV10 relaxation in a fixed cell for the elastic constants, 3 runs (14 atoms, 8×8×8 k-mesh, spin-polarised): from 10 min (2 steps) to 37 min (3 steps) on 16 vCPUs (AMD EPYC), summing to 84 min.", "Together these used 23 vCPU-hours."]}}